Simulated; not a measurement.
{"formula": "LiEuO2", "space_group": "Pnma", "property": "magnetic ground state among collinear orders", "method": {"name": "r²SCAN", "program": "dft", "known_error": "On compounds whose moments are Eu's in our tests, it told rightly whether a magnet has a net moment or is an antiferromagnet in 40 of 65, gave a net moment to 25 of the 51 antiferromagnets, and gave moments to all 6 that have no magnetic order. Its competing phases and elements may have used one too. Put on one zero, their energies agreed within 0.13 meV per atom in nine of ten, but about one magnetic run in fifty ended in another state."}, "notes": ["The moments are spins alone, and a site's is that within a sphere whose radius is about 0.4 of its atom's shortest bond.", "A label such as O1 counts that element's sites, in the structure's order.", "A real form can lie above another if it is made at high pressure or temperature. DFT can also misrank two forms, as r²SCAN puts rutile above anatase, and hcp Co above bcc.", "r²SCAN puts Eu's filled 4f levels too high, which narrows the gap of a compound of divalent Eu or closes it, and its volume can be 5% too small. It also binds trivalent Eu too weakly, by about 0.6 eV for each Eu atom beyond its usual error, in our test against measurement.", "Beside the open 4f shell of trivalent Ce, Eu or Yb, the gap in r²SCAN usually opens at the 4f levels, and was 4 to 8 times too narrow in our tests on five oxides."], "caution": "Some of these results are doubtful; see the notes after them.", "structure": {"cell": {"a": 11.36, "b": 3.462, "c": 5.342}, "sites": [["Li", "4c", 0.0643, 0.25, 0.097], ["Eu", "4c", 0.3598, 0.25, 0.0466], ["O", "4c", 0.0289, 0.25, 0.7479], ["O", "4c", 0.1996, 0.25, 0.3045]], "relaxed_in": "r²SCAN", "starting_structure": "a calculated one from the Materials Project"}, "values": {"magnetic_order": "ferromagnetic", "kind_of_order_is_decided_in_this_method": true, "net_moment_μB_per_formula_unit": 6.0, "magnetisation_T": 1.33, "site_moments_μB": {"Eu": 5.94, "O1": -0.07, "O2": -0.09}, "list_of_orders": [{"order": "parallel spins", "energy_meV_per_magnetic_atom": 0}, {"order": "spins opposed in none of the Eu–Eu pairs at 3.46 Å, none at 3.66 Å and half at 4.04 Å", "energy_meV_per_magnetic_atom": 6.0}, {"order": "spins opposed in none of the Eu–Eu pairs at 3.46 Å, all at 3.66 Å and none at 4.04 Å", "energy_meV_per_magnetic_atom": 6.8}, {"order": "spins opposed in none of the Eu–Eu pairs at 3.46 Å, none at 3.66 Å and all at 4.04 Å", "energy_meV_per_magnetic_atom": 11.0}, {"order": "spins opposed in all of the Eu–Eu pairs at 3.46 Å, half at 3.66 Å and half at 4.04 Å", "energy_meV_per_magnetic_atom": 18.0}]}, "ground_state": {"method": "r²SCAN", "program": "dft", "energy_above_hull_meV_per_atom": 15}, "notes_on_the_results": {"notes": ["By their coarse meshes of k-points, the list's energies can be several meV off.", "Another structure of this formula, one built by analogy in space group P2_1/c, lies 8 meV per atom below the crystal.", "Its Eu has a moment of about 6 μB, which marks it as trivalent, or nearly so. The real trivalent ion has no moment in its ground state, since its orbital moment, which is left out here, cancels its spin. r²SCAN also puts its one empty majority-spin 4f level at or just above the Fermi level, which closes any real gap or makes it far too narrow.", "This is the lowest state found from 12 collinear starts. The list's distances and energies, per Eu, are from rougher runs with fewer k-points, on the structure relaxed from parallel spins. With the two compared states relaxed and with the full k-points, the best other state lies 5.9 meV per Eu higher. The list leaves out further states, from +12.0 up."]}}